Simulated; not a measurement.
{"series": "Interstitial Li at the dislocations of GaP", "what_changes": "the dislocation", "about": "These values are gathered from the members' own records, and the series may have further members that aren't given here. A pair of members is compared in the methods that have both. The methods disagree on it if two put it in opposite orders, each by more than any stated margin, and it's otherwise too close to tell if one is within that margin. Signs are counted likewise. A percentage is null where the mean size is within the margin. Agreement between methods doesn't show that they're right.", "quantities": [{"quantity": "the binding energy at the best place found, with the Fermi level at mid-gap unless a note says otherwise, in eV (positive for attraction)", "methods_and_checks": ["Plane-wave PAW DFT, on periodic arrays of dislocations 1 to 4 nm apart. r²SCAN relaxed the structures, and the other methods are single points. This kind of calculation missed its small check against measurements. In Si, r²SCAN binds neutral O 44% and neutral B 90% more strongly than measured, and neutral Au 53% more weakly, though measurements average over sites. A weaker check of sites, mostly against images of nitride alloys, passed with 9 of 10: in eight cases in GaN, AlN and diamond (four from one experiment) r²SCAN puts the solute on the observed side of the core, as its size alone would, and in GaN it picks the dislocation that gathers more Al, but not the one that gathers more Mg. Binding energies in other hosts, and the charge levels, are unchecked."], "members": [{"member": "90° Shockley partial (Ga core; double period)", "note": "Its charge is +1 at the core and +1 in the perfect crystal. Its record lists doubts."}, {"member": "90° Shockley partial (P core; double period)", "note": "Its charge is −1 at the core and +1 in the perfect crystal. In r²SCAN the clean cell would itself take up charge at that Fermi level, so the neutral line isn't the true reference there. Its record lists other doubts."}, {"member": "30° Shockley partial (Ga core)", "note": "Its charge is +1 at the core and +1 in the perfect crystal. Its record lists doubts.", "r²SCAN": 0.78, "HSE06": 0.76, "dielectric-dependent r²SCAN hybrid": 0.78}, {"member": "30° Shockley partial (P core)", "note": "Its charge is −1 at the core and +1 in the perfect crystal. Its record lists doubts.", "dielectric-dependent r²SCAN hybrid": 0.92}, {"member": "perfect 60° dislocation (Ga core)", "note": "Its charge is −1 at the core and +1 in the perfect crystal. Its record lists doubts.", "r²SCAN": 0.35, "HSE06": 0.08, "dielectric-dependent r²SCAN hybrid": 0.23}, {"member": "perfect 60° dislocation (P core)", "note": "Its charge is +1 at the core and +1 in the perfect crystal. Its record lists doubts.", "r²SCAN": 0.78, "HSE06": 0.79, "dielectric-dependent r²SCAN hybrid": 0.8}, {"member": "Lomer edge dislocation (Ga core)", "note": "Its charge is +1 at the core and +1 in the perfect crystal. Its record lists doubts.", "r²SCAN": 0.85, "HSE06": 0.81, "dielectric-dependent r²SCAN hybrid": 0.87}, {"member": "Lomer edge dislocation (P core)", "note": "Its charge is −1 at the core and +1 in the perfect crystal. Its record lists other doubts.", "r²SCAN": 0.24, "HSE06": -0.02, "dielectric-dependent r²SCAN hybrid": 0.16}, {"member": "perfect screw dislocation (glide set)", "note": "Its charge is −1 at the core and +1 in the perfect crystal.", "r²SCAN": 0.85, "HSE06": 0.59, "dielectric-dependent r²SCAN hybrid": 0.8}]}]}